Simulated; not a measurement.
{"fragment": "CH3", "formula": "CH3", "covered_by": "(Cp)*, 3 in the cell, or 1.9 a nm²", "abbreviations": {"Cp": "cyclopentadienyl, C5H5"}, "face": "Rh(111)", "about": "Part of a network of reactions for the thermal atomic layer deposition of Rh on itself. The slab was cut from the crystal at rev-vdW-DF2's lattice (a = 3.811 Å), and is 6.6 Å thick, with its lowest 50% of atoms held. In rev-vdW-DF2's tests of this slab with Cl, CO and an adatom, a finer k-mesh than the energies' moved an energy of adsorption by up to 0.01 eV (0.6%), a wider cell (where the site was the same) by 0.04 eV (2.1%), and more held layers by 0.06 eV (3.0%), where the percentages are of those energies' mean size. The clean slab has no moment in rev-vdW-DF2, but r²SCAN+rVV10 has a magnetic state that is 3 meV an atom lower, which isn't used.", "method": "Plane-wave PAW DFT in our DFT code. rev-vdW-DF2 made the structures and vibrations, from starts that learned potentials proposed, and r²SCAN+rVV10, optB88-vdW and RPBE are single points on those structures. optB88-vdW is close kin to rev-vdW-DF2, so their agreement shows little. RPBE has no dispersion, so it binds large fragments too weakly, to the slab and to each other. A star marks what is adsorbed. Energies are electronic, with no zero-point energy unless they say so. PET-MAD ran with D3 dispersion. The slab is Rh100, with its lowest 50 atoms held, in a cell of 1.57 nm² by 22.5 Å, with a dipole correction. Its k-mesh is 2×2 shifted for structures and 3×3 for energies, which are extrapolated from a Gaussian smearing of 0.2 eV. Each energy had a search for lower electronic states. rev-vdW-DF2's also tested for a magnet, and the other methods have spin only where it found one. In a bond or a structure the slab's atoms are marked (s) and the layer's (l), and z is from the slab's highest atom under the layer alone. Atoms count as bonded within 1.22 times the sum of their covalent radii plus 0.1 Å, and hollows of different stacking aren't told apart. Wavenumbers are with the slab held still, so by the reduced mass the stretch of a bond to one of its atoms is too low, by up to about half where that atom is much the lighter. The layer is held still too, so the stretch of a heavy atom's bond to one of its light atoms can be several times too low. The layer's copies are spectators, and whatever the equation names is added to them. Every structure has that same count, which stay whole on the slab but are arranged anew, and its energy is taken against the layer alone, as its own search arranged it, which needn't be the lowest way. What is added can squeeze the spectators into the rest of a small cell, which can cost more than on a wide face at this coverage. Only a metal atom that is added, bare or in a complex, may bond to spectators, and not if one of its ligands is their like. Any other bond to one counts as another species, and so as another step. Whether such a layer would form, or last at a process's temperature, isn't tested here.", "the_layer_alone_in_rev-vdW-DF2": {"copies_by_their_bonds": {"C to 1 Rh (×5)": 3}}, "known_errors": ["Against 9 binding energies of H, O and small molecules on Ru, Rh and Ir, derived from measurements, the mean absolute error was 0.33 eV (29% of the mean size) in rev-vdW-DF2, 0.49 (43%) in r²SCAN+rVV10, 0.33 (29%) in optB88-vdW and 0.29 (25%) in RPBE. In rev-vdW-DF2, all of them were too strong. RPBE's error is mostly that of NH₃ and two alkanes, which it binds too weakly or not at all. In rev-vdW-DF2, 7 differences between them of over 0.2 eV (0.61 on average) were 25% off, and 100% had the right sign. So rev-vdW-DF2 missed our pass mark (0.2 eV and 25%, with differences under 50% off and 85% right in sign). Trends between faces are barely tested. No measured case had a halogen, a precursor or a large ligand, or was on Mo or a compound.", "That check is of clean faces. Among spectators only two values were checked, water's binding among O on Ru and CO's barrier to burning among O on Rh (with 0.44 of a layer, against the measured 0.5), and the mean absolute error was 0.18 eV (20% of the mean size) in rev-vdW-DF2, 0.33 (37%) in r²SCAN+rVV10, 0.18 (21%) in optB88-vdW and 0.27 (30%) in RPBE. These are too few for a pass.", "A lower arrangement may exist. A fragment that is no step's reactant has seldom had such a start.", "Of 161 random states and tops on covered faces, a search twice as long from another seed found one lower by over 0.1 eV for 29 (18%), by 1.12 eV at most, and only a higher one for 25. It found one for 1 of the 2 that had none.", "In 14 random cases with no spin in the narrower cells, VASP's r²SCAN+rVV10 gave the saddles' heights over their two ends within 0.008 eV of this program's on average (1.0% of their mean size), and 0.04 eV at worst."], "search": "The learned potential PET-MAD relaxed 73 starts, and then 32 changes to the lowest. Some were set aside, as it bonded to a spectator (8 starts); a spectator broke up (2 starts). Another learned potential relaxed the lowest again. DFT relaxed 4 of the proposed structures.", "reaction": "CH3(g) → CH3*", "its_energy_eV": {"covered": {"rev-vdW-DF2": -2.0, "r²SCAN+rVV10": -1.93, "optB88-vdW": -2.0, "RPBE": -1.43, "range": "0.57 eV, 31% of their mean size (0.07 eV without RPBE)", "signs": "agree"}, "clean": {"rev-vdW-DF2": -2.13, "r²SCAN+rVV10": -2.13, "optB88-vdW": -1.99, "RPBE": -1.41}}, "rise_from_the_clean_face_eV": {"rev-vdW-DF2": 0.13, "r²SCAN+rVV10": 0.2, "optB88-vdW": -0.01, "RPBE": -0.01, "range": "0.21 eV, of values near zero (0.21 eV without RPBE)", "signs": "too near zero to tell"}, "in_rev-vdW-DF2": {"bonded": "C to 1 Rh", "bonded_on_the_clean_face": "C to 3 Rh", "bonds_to_the_slab_Å": {"C1–Rh(s)": [2.09]}, "own_bonds_Å": {"C1–H2": 1.1, "C1–H3": 1.1, "C1–H4": 1.1}, "bader_charge_e": -0.19, "bader_charges_e": {"C1": -0.15, "H2": -0.01, "H3": -0.01, "H4": -0.01}, "work_function_eV": {"the_layer_alone": 4.02, "with_it": 4.02}, "wavenumbers_cm-1": "88 126 168 451 650 665 1106 1378 1383 2896 2980 2992", "to_the_nearest_spectators_Å": ["C1–H(l) 2.69", "H4–H(l) 3.25", "H2–H(l) 3.63"], "structure_Å": "C1 0.00 0.00 2.04; H2 -0.55 0.91 2.31; H3 -0.52 -0.88 2.45; H4 1.03 0.06 2.43; Rh(s) 0.10 -0.20 -0.04; H(l) 1.51 -2.18 2.49; H(l) 2.12 3.11 2.37; H(l) -4.15 0.46 2.43"}, "notes": ["Some of the clean face's values are from a cell of another width."], "run_times": ["a search for a fragment's layers with the learned potential PET-MAD (160 atoms): 1,438 s on 16 vCPUs (AMD EPYC).", "anneals by molecular dynamics, and relaxations with a learned potential, and not DFT (130 atoms): 100 s on one shared H100.", "relaxations with a learned potential, and not DFT, 2 runs (130 to 134 atoms): 1 to 2 s each on one shared H100.", "rev-vdW-DF2 relaxation of a slab in our DFT code, 8 runs (130 to 134 atoms): 118 to 572 s each on 16 vCPUs (AMD EPYC, Intel Xeon).", "rev-vdW-DF2 single point on a slab in our DFT code, with a search for lower electronic states, 5 runs (130 to 134 atoms): 82 to 960 s each on 16 vCPUs (AMD EPYC).", "a search for a fragment's poses with the learned potential PET-MAD (104 atoms): 111 s on 16 vCPUs (AMD EPYC).", "a search for a fragment's poses among spectators with the learned potential PET-MAD (134 atoms): 416 s on 16 vCPUs (AMD EPYC).", "r²SCAN+rVV10 single point on a slab in our DFT code, with a search for lower electronic states, 2 runs (130 to 134 atoms): 442 to 1,056 s each on 16 vCPUs (AMD EPYC, Intel Xeon).", "optB88-vdW single point on a slab in our DFT code, with a search for lower electronic states, 2 runs (130 to 134 atoms): 104 to 140 s each on 16 vCPUs (AMD EPYC).", "RPBE single point on a slab in our DFT code, with a search for lower electronic states, 2 runs (130 to 134 atoms): 79 to 123 s each on 16 vCPUs (AMD EPYC).", "rev-vdW-DF2 force constants of an adsorbate by finite differences in our DFT code (134 atoms): 3,317 s on 16 vCPUs (Intel Xeon)."]}